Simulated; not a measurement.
{"material": "amorphous SiO₂/largely crystalline HfO₂ with an oxide layer of 75% Ac and 25% Lu", "family": "dipole layers between amorphous silica and largely crystalline hafnia", "design": {"dopant": "Ac", "codopant": "Lu", "share": 25}, "added_cations_1e14_per_cm2": {"Ac": 5.44, "Lu": 1.81}, "method": "Learned potentials made this structure. NEP89 quenched the two films, and PET-MAD relaxed them, and then, with every mass set to 25 u, melted the middle of the stack at 5000 K, held it at 3200 K for 4.5 ps, cooled it to 1400 K in 9 ps and then to 100 K, and relaxed it. r²SCAN at 500 eV (PAW, Γ point, dipole correction) then relaxed it for up to 12 steps, towards 0.12 eV/Å. Atoms tagged 0 stayed where the potentials put them, and those tagged 2 moved as one body. The undoped stacks' and crystalline oxides' values were calculated beforehand in the DFT code, with the same PAW files. A threshold shift is the vacuum step of a blank, which is the same stack with a layer of HfO₂, less this stack's.", "check_against_measurements": "This method missed its check: for six elements, differences between mean shifts were 0.32 V off, where 0.25 was allowed and predicting no change gives 0.44. That supports a large change's direction, and not its size. The other quantities are unchecked. No measured shift was compared for Ac. No measured shift was compared for Lu.", "limits": "There is no silicon channel, gate metal or fixed charge, and the layer was put at the interface by hand. The potentials have no explicit long-range electrostatics. PET-MAD's energies favour large dipoles more than r²SCAN's do, so it probably exaggerates differences between layers. The slab's free faces can set its gap. The melt's height is fixed by an assumed volume for each oxide, which the added thickness mostly repeats.", "note": "This is one small glass. Its step scatters from glass to glass by 0.6 to 1.2 V, depending on the layer, so only the mean of many is a prediction. A state's shares are as the DFT code divides it among the atoms, and another division would give other shares.", "zero_of_the_shifts": "The blank only adds HfO₂ to HfO₂, which should shift nothing, yet its vacuum step lies 0.26 ± 0.05 V from that of the stack with no layer, for an unknown cause. So the zero of these shifts is unsure by about that much, and those from the blank were mostly more negative than the measured ones.", "threshold_shift_of_all_cells_V": {"mean": -0.499, "standard_error": 0.071, "cells": 128, "mean_from_the_stack_with_no_layer": -0.234}, "r2SCAN": {"vacuum_step_hafnia_less_silica_eV": -0.033, "slab_gap_eV": 4.062, "highest_filled_state_shares": {"O": 0.96, "Si": 0.0, "Hf": 0.03, "Ac": 0.0, "Lu": 0.0}, "lowest_empty_state_shares": {"O": 0.48, "Si": 0.03, "Hf": 0.45, "Ac": 0.03, "Lu": 0.01}, "threshold_shift_V": -1.822, "largest_force_left_eV_per_angstrom": 0.097, "dopants": {"Ac": {"effective_coordination_number": 5.57, "oxygen_bond_angstrom": 2.536, "share_of_its_oxygens_on_Si": 0.34, "share_of_its_oxygens_on_Hf": 0.69}, "Lu": {"effective_coordination_number": 4.79, "oxygen_bond_angstrom": 2.188, "share_of_its_oxygens_on_Si": 0.4, "share_of_its_oxygens_on_Hf": 0.4}}, "Si_O_Si_bridges": 43, "oxygens_on_one_Si": 10, "O_O_bonds": 0}, "structure_from_the_learned_potentials": {"cell_angstrom": [10.5, 10.5, 30.0], "elements": "O O O O O O O O O O Si O O Si O Si O Si Si Si O O Si O Si Si O O O O O O O O O Si Si Si Si O O O O Si Si Si Si O O O O O O Si O Si Si Si O Si Si O O O Si O O O O O O O Hf O O Hf O O O Hf Hf O Hf O Hf Hf Hf Hf O Hf O O Hf O O O Hf Hf Hf O O O O O O O O O O O O Hf Hf O Hf Hf O O O Hf O O Hf O O O O O Hf O O O O O O Hf O O Hf O O O O Hf Ac O Lu O O Ac Ac O Ac O Ac O Ac O O O Lu O O O", "tags": "00000010100110011001011100111000000101111111001101010010101110101011111111121122221111221121212211222221111222121122121111112121212212212211222211111111111111111111", "positions_angstrom": [[5.554, 1.892, 6.354], [6.562, 4.452, 5.846], [10.26, 9.547, 7.792], [0.335, 1.472, 8.91], [4.855, 10.169, 7.719], [3.696, 0.195, 5.378], [9.222, 4.443, 12.212], [0.95, 10.071, 5.465], [4.496, 5.497, 16.598], [6.982, 8.707, 7.82], [5.445, 3.518, 6.649], [0.576, 5.942, 16.094], [4.601, 3.501, 13.84], [2.313, 3.588, 6.282], [0.058, 5.784, 8.057], [3.396, 7.579, 9.696], [2.23, 4.9, 12.637], [0.138, 5.9, 6.443], [1.889, 1.726, 8.514], [3.352, 10.109, 13.225], [4.656, 7.613, 8.624], [1.979, 7.203, 9.018], [1.406, 6.611, 19.648], [7.966, 3.805, 9.908], [2.177, 0.62, 5.838], [10.296, 10.442, 9.12], [6.744, 3.233, 12.146], [2.367, 0.31, 12.107], [8.928, 1.896, 11.668], [8.821, 9.131, 5.761], [3.919, 3.954, 6.191], [5.776, 3.847, 8.238], [0.394, 7.495, 6.093], [2.238, 0.575, 7.447], [6.264, 9.827, 5.578], [5.984, 9.5, 11.608], [7.304, 8.705, 6.206], [5.33, 3.95, 12.496], [0.943, 5.991, 9.395], [10.107, 6.802, 13.301], [8.889, 10.473, 9.904], [6.237, 5.745, 10.13], [3.327, 9.09, 10.32], [2.958, 5.029, 11.231], [7.601, 5.665, 6.289], [6.919, 4.729, 9.042], [8.75, 0.255, 11.515], [4.809, 10.058, 12.549], [7.612, 5.646, 7.911], [3.615, 6.522, 10.917], [9.173, 5.46, 5.842], [9.787, 9.895, 12.33], [2.057, 3.175, 7.83], [10.387, 9.056, 6.249], [0.927, 9.811, 10.102], [5.102, 0.3, 6.235], [6.521, 6.466, 11.543], [5.566, 8.991, 8.584], [1.91, 4.794, 9.981], [2.362, 10.372, 10.536], [8.222, 3.334, 11.456], [7.103, 7.134, 5.752], [5.894, 7.902, 11.906], [1.957, 2.213, 5.416], [9.58, 6.085, 11.97], [1.336, 4.87, 5.932], [5.883, 9.64, 10.018], [8.093, 6.667, 11.688], [4.242, 3.97, 11.266], [10.451, 6.338, 10.631], [2.763, 1.284, 9.817], [7.277, 10.326, 12.049], [8.027, 2.773, 17.29], [9.89, 9.082, 15.657], [4.745, 4.68, 20.607], [1.321, 7.293, 23.089], [2.159, 7.586, 18.565], [4.817, 8.945, 15.994], [8.32, 5.928, 24.565], [10.071, 4.628, 24.194], [4.823, 2.044, 23.092], [4.823, 5.925, 24.562], [8.466, 6.347, 18.874], [8.252, 2.548, 21.013], [0.334, 7.667, 16.938], [10.01, 9.003, 20.71], [6.569, 9.877, 24.191], [6.573, 4.632, 24.192], [8.715, 4.677, 17.623], [4.874, 1.337, 18.895], [6.569, 8.404, 22.8], [3.584, 10.254, 18.432], [1.32, 2.042, 23.094], [1.119, 7.514, 20.941], [1.319, 8.733, 24.614], [8.318, 0.675, 24.569], [6.706, 8.952, 20.48], [9.94, 1.629, 20.395], [10.068, 9.879, 24.192], [3.072, 3.154, 22.808], [10.071, 3.154, 22.806], [8.318, 8.734, 24.612], [4.824, 3.485, 24.619], [8.623, 10.334, 20.448], [5.086, 7.877, 20.838], [6.938, 3.605, 15.848], [4.83, 2.181, 20.874], [4.817, 0.675, 24.564], [10.071, 8.404, 22.802], [3.07, 8.406, 22.802], [6.13, 10.337, 19.224], [8.32, 7.292, 23.087], [3.073, 3.538, 20.601], [6.475, 2.711, 18.722], [4.82, 7.293, 23.088], [3.072, 4.628, 24.194], [1.235, 2.576, 20.906], [1.321, 5.924, 24.563], [9.691, 2.295, 18.61], [6.51, 3.62, 20.61], [3.302, 2.796, 18.791], [0.626, 0.649, 14.38], [3.54, 10.349, 16.295], [4.83, 1.379, 16.83], [8.321, 3.485, 24.619], [2.533, 3.272, 15.755], [10.068, 5.876, 22.607], [6.882, 7.791, 18.739], [8.321, 2.042, 23.094], [8.444, 7.62, 20.799], [1.32, 3.482, 24.622], [3.063, 0.627, 22.608], [1.244, 0.9, 17.424], [3.071, 5.877, 22.608], [10.066, 0.626, 22.609], [1.674, 9.826, 18.603], [4.82, 8.733, 24.615], [6.568, 0.627, 22.608], [10.24, 0.768, 16.093], [0.028, 6.136, 18.934], [1.318, 0.674, 24.566], [6.572, 5.877, 22.604], [6.573, 3.155, 22.805], [3.069, 9.88, 24.192], [7.232, 9.062, 16.632], [0.862, 0.0, 20.287], [0.395, 8.969, 13.741], [3.42, 0.688, 14.431], [2.292, 5.259, 19.722], [4.709, 6.417, 18.986], [8.533, 5.511, 15.214], [7.055, 5.248, 19.659], [4.532, 6.888, 14.694], [1.883, 9.075, 16.542], [1.028, 3.852, 17.499], [8.257, 0.804, 16.637], [1.845, 2.727, 13.697], [2.681, 8.724, 13.684], [5.833, 5.534, 12.721], [8.795, 7.197, 17.046], [4.724, 3.441, 15.99], [10.307, 8.786, 18.667], [6.799, 7.156, 15.091], [9.928, 2.789, 15.912]]}, "structure_after_r2SCAN": {"cell_angstrom": [10.5, 10.5, 30.0], "elements": "O O O O O O O O O O Si O O Si O Si O Si Si Si O O Si O Si Si O O O O O O O O O Si Si Si Si O O O O Si Si Si Si O O O O O O Si O Si Si Si O Si Si O O O Si O O O O O O O Hf O O Hf O O O Hf Hf O Hf O Hf Hf Hf Hf O Hf O O Hf O O O Hf Hf Hf O O O O O O O O O O O O Hf Hf O Hf Hf O O O Hf O O Hf O O O O O Hf O O O O O O Hf O O Hf O O O O Hf Ac O Lu O O Ac Ac O Ac O Ac O Ac O O O Lu O O O", "tags": "00000010100110011001011100111000000101111111001101010010101110101011111111121122221111221121212211222221111222121122121111112121212212212211222211111111111111111111", "positions_angstrom": [[5.554, 1.892, 6.354], [6.562, 4.452, 5.846], [10.26, 9.547, 7.792], [0.335, 1.472, 8.91], [4.855, 10.169, 7.719], [3.696, 0.195, 5.378], [9.169, 4.451, 12.179], [0.95, 10.071, 5.465], [4.664, 5.388, 16.692], [6.982, 8.707, 7.82], [5.445, 3.518, 6.649], [0.739, 5.853, 16.14], [4.678, 3.544, 13.878], [2.313, 3.588, 6.282], [0.058, 5.784, 8.057], [3.395, 7.573, 9.701], [2.204, 4.854, 12.617], [0.138, 5.9, 6.443], [1.889, 1.726, 8.514], [3.383, 10.083, 13.231], [4.656, 7.613, 8.624], [1.986, 7.201, 8.998], [1.554, 6.512, 19.728], [7.968, 3.788, 9.874], [2.177, 0.62, 5.838], [10.296, 10.442, 9.12], [6.723, 3.191, 12.094], [2.392, 0.297, 12.117], [8.924, 1.889, 11.635], [8.821, 9.131, 5.761], [3.919, 3.954, 6.191], [5.776, 3.847, 8.238], [0.394, 7.495, 6.093], [2.238, 0.575, 7.447], [6.264, 9.827, 5.578], [5.994, 9.501, 11.594], [7.304, 8.705, 6.206], [5.351, 3.962, 12.495], [0.963, 5.983, 9.391], [10.131, 6.768, 13.275], [8.893, 10.452, 9.9], [6.243, 5.745, 10.12], [3.334, 9.088, 10.309], [2.954, 5.013, 11.233], [7.601, 5.665, 6.289], [6.919, 4.729, 9.042], [8.766, 0.244, 11.515], [4.828, 10.08, 12.522], [7.612, 5.646, 7.911], [3.599, 6.512, 10.916], [9.173, 5.46, 5.842], [9.809, 9.903, 12.337], [2.057, 3.175, 7.83], [10.387, 9.056, 6.249], [0.941, 9.819, 10.091], [5.102, 0.3, 6.235], [6.548, 6.478, 11.529], [5.566, 8.991, 8.584], [1.933, 4.781, 9.95], [2.374, 10.373, 10.546], [8.207, 3.318, 11.43], [7.103, 7.134, 5.752], [5.896, 7.904, 11.873], [1.957, 2.213, 5.416], [9.574, 6.081, 11.946], [1.336, 4.87, 5.932], [5.899, 9.653, 10.002], [8.117, 6.718, 11.622], [4.25, 3.971, 11.28], [10.463, 6.318, 10.615], [2.767, 1.284, 9.81], [7.294, 10.311, 12.041], [8.176, 2.646, 17.354], [10.039, 8.966, 15.684], [4.901, 4.582, 20.703], [1.479, 7.314, 23.16], [2.319, 7.475, 18.646], [4.937, 8.921, 15.967], [8.478, 5.949, 24.635], [10.229, 4.649, 24.264], [4.981, 2.065, 23.162], [4.981, 5.946, 24.632], [8.608, 6.236, 18.913], [8.421, 2.495, 21.081], [0.483, 7.57, 16.977], [10.15, 8.89, 20.728], [6.727, 9.898, 24.262], [6.732, 4.653, 24.262], [8.888, 4.546, 17.694], [5.019, 1.245, 18.945], [6.727, 8.425, 22.87], [3.734, 10.17, 18.493], [1.478, 2.063, 23.164], [1.283, 7.449, 21.007], [1.478, 8.754, 24.685], [8.477, 0.696, 24.639], [6.866, 8.865, 20.523], [10.094, 1.531, 20.477], [10.227, 9.9, 24.262], [3.23, 3.175, 22.878], [10.229, 3.175, 22.876], [8.476, 8.755, 24.682], [4.982, 3.506, 24.689], [8.763, 10.237, 20.575], [5.236, 7.836, 20.928], [7.106, 3.472, 15.905], [4.988, 2.094, 20.937], [4.975, 0.696, 24.634], [10.229, 8.425, 22.872], [3.229, 8.426, 22.872], [6.276, 10.261, 19.3], [8.478, 7.313, 23.157], [3.237, 3.442, 20.664], [6.633, 2.6, 18.772], [4.978, 7.314, 23.158], [3.23, 4.649, 24.264], [1.378, 2.494, 20.982], [1.48, 5.945, 24.633], [9.847, 2.141, 18.668], [6.658, 3.516, 20.65], [3.43, 2.685, 18.868], [0.729, 0.53, 14.398], [3.656, 10.3, 16.342], [4.963, 1.299, 16.886], [8.48, 3.506, 24.689], [2.712, 3.161, 15.877], [10.226, 5.897, 22.677], [7.036, 7.703, 18.796], [8.479, 2.063, 23.164], [8.594, 7.529, 20.857], [1.478, 3.503, 24.692], [3.221, 0.648, 22.678], [1.421, 0.761, 17.44], [3.229, 5.898, 22.678], [10.224, 0.647, 22.679], [1.836, 9.717, 18.661], [4.978, 8.754, 24.686], [6.726, 0.648, 22.678], [10.383, 0.661, 16.134], [0.166, 6.045, 19.028], [1.476, 0.695, 24.636], [6.73, 5.898, 22.675], [6.732, 3.176, 22.875], [3.227, 9.901, 24.263], [7.377, 8.948, 16.624], [0.99, -0.099, 20.332], [0.452, 8.923, 13.726], [3.494, 0.623, 14.465], [2.432, 5.158, 19.817], [4.859, 6.324, 19.054], [8.688, 5.389, 15.287], [7.199, 5.138, 19.704], [4.614, 6.805, 14.765], [2.055, 8.947, 16.611], [1.17, 3.725, 17.62], [8.414, 0.696, 16.671], [1.925, 2.685, 13.826], [2.731, 8.676, 13.645], [5.885, 5.531, 12.698], [8.943, 7.079, 17.095], [4.889, 3.357, 16.04], [10.452, 8.691, 18.702], [6.914, 7.026, 15.126], [10.128, 2.672, 15.947]]}, "run_times": ["melt and quench of 2 cells with the learned potential PET-MAD, 64 runs (164 atoms): 3,224 to 7,169 s each on 4 vCPUs (AMD EPYC, Intel Xeon).", "r²SCAN relaxation, 128 runs (164 atoms): 343 to 2,541 s each on 16 vCPUs (AMD EPYC, Intel Xeon).", "HSE06 single point, 4 runs (164 atoms): 760 to 2,092 s each on 16 vCPUs (AMD EPYC, Intel Xeon)."]}